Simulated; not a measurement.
{"formula": "La2Ir2Pt2P3", "space_group": "I-4m2", "property": "Bader charges", "method": {"name": "r²SCAN, with Bader's analysis of the density", "program": "our DFT code", "known_error": "In our tests on over 100 crystals, our DFT code's and VASP's mean charges of an element differed by 0.01 e in the median, and by about 0.3 e at most, in perchlorates, where our DFT code's match a calculation with all the electrons."}, "notes": ["A Bader charge is not an oxidation state: in a salt it's usually smaller, and in an alloy it also counts how the atoms share the space.", "Our own script averages the atoms' charges, and gives any maximum of the density on a bond between two like atoms of a non-metal or metalloid to those atoms.", "Electrons between the atoms, as in an electride, count as an atom's unless the density has a maximum there.", "The values leave out spin–orbit coupling."], "structure": {"cell": {"a": 4.11, "c": 19.513}, "sites": [["La", "4e", 0, 0, 0.1272], ["Ir", "4f", 0, 0.5, 0.501], ["Pt", "4e", 0, 0, 0.3073], ["P", "2c", 0, 0.5, 0.25], ["P", "4e", 0, 0, 0.4293]], "relaxed_in": "r²SCAN", "starting_structure": "a calculated one, made by putting other elements into a structure from the Materials Project or the Crystallography Open Database and relaxing it with the learned potential PET-OMat"}, "values": {"mean_charges_e": {"La": 1.66, "Ir": -0.44, "Pt": -0.75, "P": -0.31}, "mean_basin_volumes_Å3": {"La": 19.1, "Ir": 18.3, "Pt": 23.0, "P": 14.7}}, "ground_state": {"method": "r²SCAN", "program": "our DFT code", "energy_above_hull_meV_per_atom": 0, "magnetic_order": "none"}, "run_times": {"this_property": ["Our DFT code, r²SCAN single point with Bader charges (9 atoms, 576 k-points): 33 s on 4 vCPUs (AMD EPYC)."]}}